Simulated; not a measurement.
{"formula": "C22H19NOSe", "space_group": "P1", "property": "effective masses", "method": {"name": "r²SCAN+rVV10 without spin–orbit coupling or phonons, as the bare bands' conductivity masses, averaged over each edge's carriers at 300 K", "program": "The DFT code and BoltzTraP2 26.3.1"}, "notes": ["A carrier's mass is the harmonic mean over directions.", "The distance to the next band is the least at one k-point, among the states within 0.1 eV of the edge.", "A density-of-states mass gives the effective density of states at 300 K, and can lie under the conductivity mass where a band isn't parabolic.", "Values are capped at 50 mₑ. A heavier mass is only rough, and the interpolation's noise can make it far too light.", "Coordinates of k are in the reciprocal axes of the conventional cell.", "The remaining notes are on the crystal's structure and ground state.", "In a crystal of molecules, the gap in r²SCAN+rVV10 was typically 35 to 45% narrower than by G₀W₀ in our tests."], "values": {"electron_mass_mₑ": 11, "electron_masses_by_direction_mₑ": {"at 6° from a": 5.4, "at 9° from b": 15, "at 9° from the normal to the ab plane": 42}, "electron_density_of_states_mass_mₑ": 7.4, "effective_density_of_conduction_states_at_300_K_per_cm3": 5e+20, "conduction_bottom_at": "zone-boundary point k = (0.5, 0, 0)", "distance_to_the_next_conduction_band_eV": 0.59, "hole_mass_mₑ": 14, "hole_masses_by_direction_mₑ": {"at 4° from a": 6.6, "at 13° from c": 17, "at 2° from the normal to the ac plane": "over 50"}, "hole_density_of_states_mass_mₑ": 9.7, "effective_density_of_valence_states_at_300_K_per_cm3": 7.6e+20, "valence_top_at": "zone-boundary point k = (−0.5, 0.5, 0.5)", "distance_to_the_next_valence_band_eV": 0.44}, "structure": {"cell": {"a": 6.851, "b": 7.743, "c": 9.128, "alpha": 103.86, "beta": 106.55, "gamma": 99.33}, "sites": [["C", "1a", 0, 0, 0], ["C", "1a", 0.0021, 0.4181, 0.6005], ["C", "1a", 0.0608, 0.1619, 0.967], ["C", "1a", 0.1889, 0.5027, 0.8903], ["C", "1a", 0.3911, 0.5339, 0.7131], ["C", "1a", 0.4117, 0.2079, 0.6098], ["C", "1a", 0.4197, 0.3818, 0.5895], ["C", "1a", 0.4424, 0.0681, 0.498], ["C", "1a", 0.4559, 0.4124, 0.4542], ["C", "1a", 0.4818, 0.1005, 0.3642], ["C", "1a", 0.4878, 0.2726, 0.3424], ["C", "1a", 0.6756, 0.0763, 0.012], ["C", "1a", 0.7377, 0.2403, 0.9826], ["C", "1a", 0.8062, 0.956, 0.0205], ["C", "1a", 0.9002, 0.8706, 0.5487], ["C", "1a", 0.9158, 0.8588, 0.398], ["C", "1a", 0.9283, 0.728, 0.6139], ["C", "1a", 0.9301, 0.2833, 0.9581], ["C", "1a", 0.9602, 0.7043, 0.3131], ["C", "1a", 0.9715, 0.5721, 0.5286], ["C", "1a", 0.9881, 0.5613, 0.3784], ["C", "1a", 0.9828, 0.4534, 0.9165], ["H", "1a", 0.0234, 0.4411, 0.3121], ["H", "1a", 0.0202, 0.3024, 0.5143], ["H", "1a", 0.1014, 0.9062, 0.0086], ["H", "1a", 0.2109, 0.1962, 0.9499], ["H", "1a", 0.3787, 0.1812, 0.7128], ["H", "1a", 0.389, 0.6566, 0.6737], ["H", "1a", 0.4337, 0.933, 0.5139], ["H", "1a", 0.4596, 0.546, 0.4355], ["H", "1a", 0.5045, -0.0095, 0.2767], ["H", "1a", 0.5171, 0.3003, 0.2386], ["H", "1a", 0.5189, 0.5699, 0.8271], ["H", "1a", 0.525, 0.0399, 0.0282], ["H", "1a", 0.6409, 0.3382, 0.9786], ["H", "1a", 0.7555, 0.8272, 0.0419], ["H", "1a", 0.8651, 0.9907, 0.6154], ["H", "1a", 0.8682, 0.3704, 0.6351], ["H", "1a", 0.8953, 0.9703, 0.3471], ["H", "1a", 0.9138, 0.7353, 0.7303], ["H", "1a", 0.9749, 0.695, 0.1966], ["O", "1a", 0.8675, 0.5588, 0.9056], ["N", "1a", 0.1942, 0.4799, 0.7436], ["Se", "1a", 0.404, 0.6048, 0.0805]], "relaxed_in": "r²SCAN+rVV10", "starting_structure": "a measured one from the Crystallography Open Database"}, "ground_state": {"method": "r²SCAN+rVV10", "program": "dft", "energy_above_hull_meV_per_atom": 190, "magnetic_order": "none"}, "notes_on_the_results": {"notes": ["Holes, whose edge lies at the zone-boundary point k = (−0.5, 0.5, 0.5): 6.64 mₑ at 4° from a, 16.9 at 13° from c and 180 at 2° from the normal to the ac plane, with a harmonic mean of 13.9. Their density-of-states mass, with all bands and valleys, is 9.69 mₑ. At the edge's own wavevector, the next band lies 0.58 eV lower. Among the states within 0.1 eV of the edge, that vertical distance falls to about 0.44 eV."], "on_the_method": {"known_error": "We have no test on crystals of molecules or on bands as narrow as its electrons' and holes', whose masses depend strongly on the functional, and whose real carriers often hop as small polarons."}}, "run_times": {"this_property": ["r²SCAN+rVV10 single point with band energies, 4 runs (44 atoms, 36 k-points): from 24 s (bands at 62 k-points) to 65 s (bands at 320 k-points) on 16 vCPUs (AMD EPYC), summing to 2.9 min.", "BoltzTraP2, band interpolation and Boltzmann transport (44 atoms, 2 bands, 311 irreducible k-points): 2 s on 4 vCPUs (AMD EPYC).", "Together these used 46 vCPU-minutes."]}}